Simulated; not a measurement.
{"formula": "La3Cu4Zn7", "space_group": "C2/m", "property": "relaxed structure and formation energy", "method": {"name": "r²SCAN", "program": "dft", "known_error": "On alloys and other crystals with few anions or none in our tests, it missed measured formation enthalpies by 0.05 eV per atom and volumes by 1.5% on average. Its competing phases and elements may have used any of our builds. Put on one zero, their energies agreed within 0.13 meV per atom in nine of ten, but about one magnetic run in fifty ended in another state."}, "notes": ["A learned potential took the relaxation's first steps, and DFT finished it. No distortion of lower symmetry was looked for, except any that an order of spins or orbitals brings, so the crystal may be unstable against one.", "The hull is built from a list of measured and predicted phases of these elements, in the same method. Most of those were relaxed by a learned potential and then loosely by DFT, which in a few left the potential's cell as it was.", "In our tests the cohesive energies of 22 transition metals missed by 0.4 eV per atom on average, and a compound carries its elements' errors in proportion.", "The states at the Fermi level are averaged over about 0.1 eV.", "A label such as La1 counts that element's sites, in the structure's order.", "The formation energy is relative to double hcp La, fcc Cu and hcp Zn.", "Our list of phases has no other structure of this formula, so none was compared."], "values": {"formation_energy_eV_per_atom": -0.282, "energy_above_hull_meV_per_atom": 42, "cohesive_energy_eV_per_atom": 2.97, "band_gap_eV": 0.0, "states_at_fermi_level_per_eV_per_atom": 0.49, "unenhanced_sommerfeld_coefficient_mJ_per_K2_per_mol_of_atoms": 1.16, "density_g_per_cm3": 7.32, "volume_Å3_per_atom": 18.29, "magnetic_order": "none", "dimensions_of_bonding": 3, "is_polar": false, "nearest_neighbours_Å": {"Cu–Zn": 2.52, "La–Cu": 3.0}, "neighbours": {"La1": "6 Cu (2 at 3.00 and 4 at 3.31 Å), 10 Zn (2 at 3.13, 4 at 3.34 and 4 at 3.46 Å) and 2 La at 3.93 Å", "La2": "6 Cu at 3.04 to 3.48 Å, 10 Zn at 3.07 to 3.43 Å and 1 La at 3.93 Å", "Cu1": "6 Zn at 2.55 to 2.79 Å and 4 La (1 at 3.00, 2 at 3.04 and 1 at 3.48 Å) [1 more Zn at 3.45 Å]", "Cu2": "5 Zn at 2.52 to 2.77 Å and 5 La (2 at 3.08, 1 at 3.27 and 2 at 3.31 Å)", "Zn1": "2 Cu at 2.55 Å, 6 Zn (2 at 2.61 and 4 at 2.81 Å) and 4 La at 3.43 Å", "Zn2": "3 Cu (2 at 2.54 and 1 at 2.77 Å), 3 Zn (1 at 2.61 and 2 at 2.83 Å) and 4 La (2 at 3.07, 1 at 3.13 and 1 at 3.24 Å)", "Zn3": "4 Cu (2 at 2.57, 1 at 2.58 and 1 at 2.79 Å), 1 Zn at 2.61 Å and 5 La (2 at 3.12, 1 at 3.14 and 2 at 3.34 Å)", "Zn4": "3 Cu (1 at 2.52 and 2 at 2.75 Å), 5 Zn (1 at 2.61, 2 at 2.81 and 2 at 2.83 Å) and 4 La (1 at 3.15, 1 at 3.22 and 2 at 3.46 Å)"}, "shortest_distances_of_other_pairs_Å": {"Cu–Cu": 3.8}, "lowest_mixture_of_other_formulas": [{"formula": "LaCu2Zn3", "space_group": "P6/mmm", "share_of_atoms": 0.714, "formation_energy_eV_per_atom": -0.313, "structure_is_by_analogy": true}, {"formula": "LaZn2", "space_group": "Imma", "share_of_atoms": 0.214, "formation_energy_eV_per_atom": -0.4, "structure_is_from": "the Materials Project"}, {"formula": "LaCu2", "space_group": "P6/mmm", "share_of_atoms": 0.071, "formation_energy_eV_per_atom": -0.195, "structure_is_from": "the Materials Project"}], "energy_above_that_mixture_meV_per_atom": 42}, "structure": {"cell": {"a": 15.668, "b": 4.372, "c": 8.911, "beta": 122.94}, "sites": [["La", "2a", 0, 0, 0], ["La", "4i", 0.2989, 0, 0.2985], ["Cu", "4i", 0.125, 0, 0.8381], ["Cu", "4i", 0.3391, 0, 0.6996], ["Zn", "2c", 0, 0, 0.5], ["Zn", "4i", 0.137, 0, 0.4183], ["Zn", "4i", 0.3339, 0, 0.9837], ["Zn", "4i", 0.499, 0, 0.6976]], "relaxed_in": "r²SCAN", "before_relaxation": {"source": "a calculated one from the Alexandria database", "space_group": "C2/m", "cell": {"a": 15.84, "b": 4.413, "c": 8.97, "beta": 122.95}, "sites": [["La", "2a", 0, 0, 0], ["La", "4i", 0.2986, 0, 0.2976], ["Cu", "4i", 0.1269, 0, 0.8398], ["Cu", "4i", 0.3387, 0, 0.6997], ["Zn", "2c", 0, 0, 0.5], ["Zn", "4i", 0.1391, 0, 0.4212], ["Zn", "4i", 0.3336, 0, 0.9819], ["Zn", "4i", 0.499, 0, 0.6971]]}}, "notes_on_the_results": {"notes": ["The relaxed crystal is itself among the listed phases, one from Alexandria.", "No lower state came from starting with parallel or opposed spins."]}, "run_times": {"relaxation_and_ground_state": ["The learned potential PET-MAD, first guess at the structure, which DFT may not use (14 atoms): 17 s on 4 vCPUs (Intel Xeon).", "r²SCAN single point, 4 runs (14 atoms): from 30 s (135 k-points, light settings) to 45 s (48 k-points, spin-polarised) on 4 vCPUs (Intel Xeon), summing to 2.4 min.", "r²SCAN single point, 9 runs: from 9 s (14 atoms, 135 k-points, spin-polarised, light settings) to 53 s (28 atoms, 72 k-points, spin-polarised, light settings) on 16 vCPUs, summing to 2.9 min.", "r²SCAN relaxation (14 atoms, 144 k-points, 5 steps): 15 s on 16 vCPUs (AMD EPYC).", "r²SCAN single point with band energies (14 atoms, 189 k-points, bands at 270 k-points): 23 s on 16 vCPUs (AMD EPYC).", "Together these used 68 vCPU-minutes."]}}